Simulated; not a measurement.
{"material": "amorphous SiO₂/largely crystalline HfO₂ with an oxide layer of 75% V and 25% Sc", "family": "dipole layers between amorphous silica and largely crystalline hafnia", "design": {"dopant": "V", "codopant": "Sc", "share": 25}, "added_cations_1e14_per_cm2": {"Sc": 1.81, "V": 5.44}, "method": "Learned potentials made this structure. NEP89 quenched the two films, and PET-MAD relaxed them, and then, with every mass set to 25 u, melted the middle of the stack at 5000 K, held it at 3200 K for 4.5 ps, cooled it to 1400 K in 9 ps and then to 100 K, and relaxed it. r²SCAN at 500 eV (PAW, Γ point, dipole correction) then relaxed it for up to 12 steps, towards 0.12 eV/Å. Atoms tagged 0 stayed where the potentials put them, and those tagged 2 moved as one body. The undoped stacks' and crystalline oxides' values were calculated beforehand in the DFT code, with the same PAW files. A threshold shift is the vacuum step of a blank, which is the same stack with a layer of HfO₂, less this stack's.", "check_against_measurements": "This method missed its check: for six elements, differences between mean shifts were 0.32 V off, where 0.25 was allowed and predicting no change gives 0.44. That supports a large change's direction, and not its size. The other quantities are unchecked. Measured with Sc alone, in other stacks: −0.05 V for a whole film of its oxide, with fixed charge taken out (Adachi et al., ECS Transactions 11(4), 157, 2007). No measured shift was compared for V.", "limits": "There is no silicon channel, gate metal or fixed charge, and the layer was put at the interface by hand. The potentials have no explicit long-range electrostatics. PET-MAD's energies favour large dipoles more than r²SCAN's do, so it probably exaggerates differences between layers. The slab's free faces can set its gap. The melt's height is fixed by an assumed volume for each oxide, which the added thickness mostly repeats.", "note": "This is one small glass. Its step scatters from glass to glass by 0.6 to 1.2 V, depending on the layer, so only the mean of many is a prediction. A state's shares are as the DFT code divides it among the atoms, and another division would give other shares.", "zero_of_the_shifts": "The blank only adds HfO₂ to HfO₂, which should shift nothing, yet its vacuum step lies 0.26 ± 0.05 V from that of the stack with no layer, for an unknown cause. So the zero of these shifts is unsure by about that much, and those from the blank were mostly more negative than the measured ones. This layer's mean shift is negative from the blank and positive from the stack with no layer, so the calculation doesn't show which way it moves a threshold.", "threshold_shift_of_all_cells_V": {"mean": -0.127, "standard_error": 0.072, "cells": 121, "mean_from_the_stack_with_no_layer": 0.141}, "r2SCAN": {"vacuum_step_hafnia_less_silica_eV": -1.298, "slab_gap_eV": 1.477, "highest_filled_state_shares": {"O": 0.94, "Si": 0.0, "Hf": 0.04, "Sc": 0.01, "V": 0.01}, "lowest_empty_state_shares": {"O": 0.26, "Si": 0.01, "Hf": 0.0, "Sc": 0.0, "V": 0.72}, "threshold_shift_V": -0.04, "largest_force_left_eV_per_angstrom": 0.116, "dopants": {"Sc": {"effective_coordination_number": 5.15, "oxygen_bond_angstrom": 2.072, "share_of_its_oxygens_on_Si": 0.09, "share_of_its_oxygens_on_Hf": 0.73}, "V": {"effective_coordination_number": 3.67, "oxygen_bond_angstrom": 1.708, "share_of_its_oxygens_on_Si": 0.29, "share_of_its_oxygens_on_Hf": 0.33}}, "Si_O_Si_bridges": 44, "oxygens_on_one_Si": 8, "O_O_bonds": 0}, "structure_from_the_learned_potentials": {"cell_angstrom": [10.5, 10.5, 30.0], "elements": "O Si O O O O Si O O O Si O O O Si O O Si O Si O Si O O O Si O Si Si O Si Si O O O O Si O O O O O Si O O O O O Si Si Si Si O O O O O O O O Si O O Si Si Si O O Si O Si O Hf O O O Hf Hf Hf O O O Hf Hf O O O Hf Hf O O Hf O O O O Hf O O Hf Hf Hf O O O O O O Hf O Hf O O O O O Hf O Hf Hf O Hf O Hf O O O O O O Hf O Hf O O O O O Hf Hf O O O O Sc O V O O O O V V O O O O V Sc O O O O O O O V O V O", "tags": "10101111011001011011101010001011110111000010000100101010010000010110110022222221112212211212111112211222112221112121212121212121221122121211121111111111111111111111111111", "positions_angstrom": [[7.22, 3.14, 14.104], [9.276, 6.598, 8.936], [1.472, 10.302, 10.511], [2.996, 5.014, 5.219], [7.443, 1.638, 11.712], [9.354, 9.389, 14.69], [8.574, 5.12, 11.467], [7.331, 0.489, 14.21], [1.563, 6.036, 6.95], [8.709, 6.338, 10.411], [0.247, 0.663, 11.105], [9.256, 2.443, 7.504], [2.486, 1.594, 8.943], [7.351, 8.596, 13.207], [8.118, 1.306, 7.392], [9.419, 0.652, 10.192], [5.756, 6.456, 14.913], [5.619, 5.34, 8.49], [3.832, 1.046, 11.026], [2.859, 0.394, 9.929], [7.039, 5.049, 11.938], [3.418, 9.474, 7.473], [3.118, 0.151, 13.349], [8.483, 7.932, 8.418], [5.212, 9.7, 12.26], [4.455, 5.193, 5.922], [5.246, 6.572, 5.56], [1.819, 4.564, 6.286], [6.528, 8.894, 11.83], [4.248, 5.209, 7.58], [4.381, 0.564, 12.447], [0.338, 3.572, 10.396], [3.0, 2.518, 16.581], [1.76, 5.852, 13.644], [0.328, 7.123, 8.882], [6.1, 7.46, 11.234], [7.741, 9.443, 14.553], [1.124, 4.884, 11.0], [0.644, 3.569, 8.791], [4.739, 2.2, 7.636], [10.146, 8.079, 6.508], [4.772, 8.794, 6.897], [0.068, 10.227, 14.094], [6.522, 4.073, 7.971], [7.016, 1.912, 6.358], [3.622, 9.763, 9.076], [6.17, 6.789, 8.018], [7.262, 9.76, 10.673], [5.922, 2.996, 6.88], [5.887, 7.631, 6.644], [7.799, 0.768, 10.343], [8.675, 8.676, 6.992], [10.402, 0.003, 12.529], [8.685, 10.321, 7.041], [0.742, 2.22, 11.17], [0.257, 4.085, 6.183], [2.465, 3.141, 6.808], [9.552, 5.533, 12.721], [2.119, 8.528, 7.326], [7.323, 1.287, 8.807], [10.026, 3.853, 7.637], [3.101, 0.407, 6.74], [5.366, 3.873, 5.62], [5.732, 5.919, 11.492], [0.922, 7.451, 7.389], [6.88, 1.797, 13.296], [5.258, 1.716, 13.133], [9.201, 5.213, 8.037], [2.971, 9.545, 14.51], [5.269, 5.298, 10.067], [3.167, 1.871, 7.488], [7.318, 8.254, 6.154], [9.764, 2.383, 23.251], [8.409, 9.387, 24.712], [3.158, 5.883, 24.722], [8.408, 5.883, 24.713], [9.777, 5.882, 23.245], [7.107, 4.13, 24.351], [9.776, 9.384, 23.243], [1.678, 6.036, 17.581], [1.706, 2.317, 20.948], [9.517, 0.577, 19.186], [1.862, 7.633, 24.352], [7.114, 7.634, 24.343], [8.943, 8.497, 18.354], [8.35, 0.647, 22.761], [5.959, 2.385, 24.78], [2.66, 0.723, 17.321], [8.608, 7.545, 20.474], [3.1, 4.126, 22.771], [1.595, 0.638, 19.127], [1.854, 0.635, 24.359], [3.606, 7.36, 16.468], [8.895, 3.042, 16.295], [6.97, 6.348, 20.838], [3.509, 10.158, 15.887], [2.89, 4.271, 17.404], [0.706, 2.383, 24.781], [5.629, 4.131, 22.967], [5.567, 2.514, 18.922], [2.907, 3.928, 20.654], [4.524, 5.884, 23.249], [0.381, 4.131, 22.968], [5.969, 5.888, 24.771], [4.239, 6.204, 21.121], [4.074, 4.139, 18.937], [3.113, 7.635, 22.767], [5.628, 0.637, 22.967], [4.512, 2.385, 23.258], [9.608, 9.339, 21.059], [3.085, 0.55, 20.636], [1.565, 3.752, 18.819], [5.97, 9.382, 24.773], [7.865, 6.168, 16.518], [5.639, 7.635, 22.955], [4.351, 9.3, 21.094], [7.107, 0.636, 24.35], [2.43, 3.184, 13.372], [4.524, 9.385, 23.251], [0.32, 9.476, 19.274], [3.15, 2.386, 24.74], [5.537, 7.672, 20.297], [8.351, 4.124, 22.763], [8.172, 4.517, 20.528], [0.717, 5.887, 24.776], [3.564, 4.978, 15.325], [3.158, 9.386, 24.723], [9.29, 2.276, 21.128], [0.38, 0.638, 22.968], [3.099, 0.647, 22.772], [0.158, 2.242, 19.577], [7.09, 9.004, 20.624], [1.856, 4.13, 24.358], [8.401, 2.385, 24.73], [0.902, 3.948, 15.602], [0.391, 7.634, 22.958], [7.269, 8.786, 15.975], [8.364, 7.636, 22.758], [8.105, 0.381, 20.637], [2.406, 7.441, 20.852], [3.672, 8.116, 14.075], [0.716, 9.381, 24.774], [4.283, 2.312, 21.049], [9.661, 5.887, 21.223], [0.22, 5.546, 19.201], [6.518, 3.708, 20.098], [7.691, 7.627, 17.351], [1.648, 9.114, 17.578], [6.071, 3.268, 17.142], [0.753, 7.548, 11.778], [6.749, 1.061, 19.473], [2.542, 7.581, 17.651], [0.683, 6.052, 12.246], [6.305, 7.574, 18.355], [3.525, 7.637, 19.111], [4.576, 5.856, 12.672], [8.695, 6.104, 19.03], [2.158, 4.323, 14.416], [7.196, 4.122, 15.863], [0.634, 7.512, 19.62], [1.712, 5.548, 20.729], [1.352, 9.387, 14.586], [9.237, 3.822, 10.74], [0.526, 1.733, 17.278], [4.034, 0.933, 18.743], [9.548, 3.84, 19.159], [4.296, 6.478, 14.335], [0.023, 1.264, 14.707], [10.386, 2.481, 15.931], [1.769, 9.411, 20.81]]}, "structure_after_r2SCAN": {"cell_angstrom": [10.5, 10.5, 30.0], "elements": "O Si O O O O Si O O O Si O O O Si O O Si O Si O Si O O O Si O Si Si O Si Si O O O O Si O O O O O Si O O O O O Si Si Si Si O O O O O O O O Si O O Si Si Si O O Si O Si O Hf O O O Hf Hf Hf O O O Hf Hf O O O Hf Hf O O Hf O O O O Hf O O Hf Hf Hf O O O O O O Hf O Hf O O O O O Hf O Hf Hf O Hf O Hf O O O O O O Hf O Hf O O O O O Hf Hf O O O O Sc O V O O O O V V O O O O V Sc O O O O O O O V O V O", "tags": "10101111011001011011101010001011110111000010000100101010010000010110110022222221112212211212111112211222112221112121212121212121221122121211121111111111111111111111111111", "positions_angstrom": [[7.595, 3.023, 13.967], [9.276, 6.598, 8.936], [1.609, 10.329, 10.586], [2.996, 5.014, 5.219], [7.626, 1.493, 11.659], [9.566, 9.338, 14.632], [8.638, 5.137, 11.486], [7.476, 0.385, 14.187], [1.563, 6.036, 6.95], [8.734, 6.347, 10.416], [0.289, 0.632, 11.02], [9.256, 2.443, 7.504], [2.486, 1.594, 8.943], [7.58, 8.553, 13.086], [8.118, 1.306, 7.392], [9.528, 0.608, 10.01], [6.018, 6.619, 14.653], [5.619, 5.34, 8.49], [4.029, 1.097, 10.928], [2.954, 0.434, 9.937], [7.109, 5.051, 11.957], [3.418, 9.474, 7.473], [3.304, 0.192, 13.204], [8.483, 7.932, 8.418], [5.46, 9.789, 12.193], [4.455, 5.193, 5.922], [5.246, 6.572, 5.56], [1.819, 4.564, 6.286], [6.685, 8.855, 11.757], [4.248, 5.209, 7.58], [4.594, 0.632, 12.356], [0.353, 3.56, 10.397], [3.472, 2.286, 16.388], [1.958, 5.789, 13.597], [0.328, 7.123, 8.882], [6.124, 7.437, 11.245], [7.952, 9.345, 14.468], [1.179, 4.841, 11.007], [0.644, 3.569, 8.791], [4.739, 2.2, 7.636], [10.146, 8.079, 6.508], [4.772, 8.794, 6.897], [0.24, 10.104, 13.887], [6.522, 4.073, 7.971], [7.016, 1.912, 6.358], [3.622, 9.763, 9.076], [6.17, 6.789, 8.018], [7.422, 9.648, 10.546], [5.922, 2.996, 6.88], [5.887, 7.631, 6.644], [7.91, 0.677, 10.261], [8.675, 8.676, 6.992], [10.325, -0.106, 12.371], [8.685, 10.321, 7.041], [0.73, 2.198, 11.17], [0.257, 4.085, 6.183], [2.465, 3.141, 6.808], [9.659, 5.544, 12.704], [2.119, 8.528, 7.326], [7.323, 1.287, 8.807], [10.026, 3.853, 7.637], [3.101, 0.407, 6.74], [5.366, 3.873, 5.62], [5.786, 5.884, 11.488], [0.922, 7.451, 7.389], [7.105, 1.69, 13.235], [5.476, 1.755, 13.083], [9.201, 5.213, 8.037], [3.155, 9.462, 14.231], [5.314, 5.274, 10.064], [3.167, 1.871, 7.488], [7.318, 8.254, 6.154], [10.116, 2.124, 22.983], [8.761, 9.128, 24.444], [3.51, 5.624, 24.453], [8.761, 5.623, 24.445], [10.129, 5.623, 22.976], [7.459, 3.871, 24.082], [10.128, 9.125, 22.974], [2.015, 5.792, 17.304], [2.046, 2.063, 20.703], [9.872, 0.343, 18.917], [2.214, 7.373, 24.083], [7.466, 7.374, 24.074], [9.255, 8.287, 18.139], [8.702, 0.388, 22.493], [6.311, 2.126, 24.511], [3.01, 0.535, 17.107], [8.944, 7.299, 20.208], [3.452, 3.866, 22.502], [1.937, 0.39, 18.882], [2.206, 0.376, 24.09], [3.812, 7.197, 16.101], [9.331, 2.912, 16.116], [7.323, 6.077, 20.566], [3.719, 9.947, 15.644], [3.269, 4.037, 17.17], [1.058, 2.124, 24.513], [5.981, 3.871, 22.698], [5.913, 2.239, 18.716], [3.242, 3.678, 20.398], [4.876, 5.624, 22.981], [0.733, 3.871, 22.7], [6.321, 5.629, 24.503], [4.585, 5.964, 20.842], [4.437, 3.9, 18.714], [3.465, 7.376, 22.499], [5.98, 0.378, 22.698], [4.864, 2.125, 22.99], [9.958, 9.079, 20.79], [3.425, 0.29, 20.384], [1.925, 3.514, 18.574], [6.322, 9.122, 24.504], [8.162, 5.963, 16.238], [5.991, 7.376, 22.687], [4.673, 9.024, 20.823], [7.459, 0.377, 24.082], [2.817, 3.189, 13.053], [4.876, 9.126, 22.982], [0.659, 9.237, 19.021], [3.502, 2.127, 24.471], [5.888, 7.418, 20.064], [8.703, 3.865, 22.494], [8.515, 4.268, 20.283], [1.069, 5.627, 24.507], [3.95, 4.813, 15.164], [3.51, 9.127, 24.455], [9.641, 2.012, 20.864], [0.732, 0.378, 22.699], [3.451, 0.388, 22.504], [0.508, 2.007, 19.33], [7.428, 8.748, 20.382], [2.208, 3.871, 24.089], [8.753, 2.126, 24.462], [1.383, 3.727, 15.406], [0.743, 7.375, 22.69], [7.53, 8.611, 15.865], [8.716, 7.376, 22.489], [8.464, 0.131, 20.367], [2.762, 7.202, 20.581], [3.901, 8.094, 13.749], [1.068, 9.121, 24.506], [4.627, 2.056, 20.782], [10.017, 5.649, 20.934], [0.577, 5.305, 18.941], [6.894, 3.38, 19.919], [8.02, 7.384, 17.156], [1.916, 8.869, 17.3], [6.455, 3.048, 16.972], [0.896, 7.501, 11.737], [7.106, 0.775, 19.199], [2.807, 7.359, 17.38], [0.811, 6.023, 12.256], [6.626, 7.295, 18.127], [3.844, 7.402, 18.791], [4.628, 5.739, 12.635], [9.036, 5.895, 18.718], [2.565, 4.246, 14.186], [7.587, 3.939, 15.735], [1.037, 7.27, 19.293], [2.067, 5.309, 20.474], [1.545, 9.235, 14.24], [9.266, 3.833, 10.739], [0.932, 1.521, 17.029], [4.393, 0.656, 18.523], [9.9, 3.612, 18.92], [4.504, 6.513, 14.271], [0.374, 1.151, 14.454], [10.797, 2.322, 15.71], [2.101, 9.162, 20.562]]}, "run_times": ["melt and quench of 2 cells with the learned potential PET-MAD, 64 runs (170 atoms): 3,135 to 6,532 s each on 4 vCPUs (AMD EPYC).", "r²SCAN relaxation, 127 runs (170 atoms): 95 to 1,466 s each on 16 vCPUs (AMD EPYC, Intel Xeon).", "HSE06 single point, 4 runs (170 atoms): 606 to 835 s each on 16 vCPUs (AMD EPYC)."]}